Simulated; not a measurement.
{"formula": "W0.233Mo0.767C", "space_group": "P-6m2", "property": "random alloy", "of": {"alloy": "W1-xMoxC", "x": 0.767}, "method": {"name": "r²SCAN on a special quasirandom cell of 60 atoms, at 0 K and without the entropy of mixing", "program": "The DFT code, and icet 4.0 for the arrangement", "known_error": "We have no test on such alloys, and in our tests on eight alloys of two metals, the mixing energy missed the measured or fitted one by 17 meV per atom on average, and by 48 in Cu–Au."}, "notes": ["Neither end member was found to have moments, and the cell was calculated without spin.", "The distances are means over each shared site's 6 nearest atoms.", "The formation energy is relative to bcc Mo, bcc W and graphite.", "Our list of phases has no other structure of this formula, so none was compared."], "values": {"mixing_energy_meV_per_atom": 0.7, "interaction_parameter_eV_per_shared_site": 0.008, "formation_energy_eV_per_atom": -0.162, "density_g_per_cm3": 10.3, "volume_Å3_per_atom": 10.36, "volume_above_vegards_law_percent": 0.0, "mean_nearest_neighbour_distances_Å": {"W–C": 2.19, "Mo–C": 2.2}}, "structure": {"cell": {"a": 2.912, "c": 2.821}, "sites": [[{"W": 0.233, "Mo": 0.767}, "1a", 0, 0, 0], ["C", "1d", "1/3", "2/3", 0.5]], "relaxed_in": "r²SCAN", "starting_structure": "one between the relaxed WC and MoC, both begun in the structure of WC, which is a measured one from the Crystallography Open Database"}, "ground_state": {"method": "r²SCAN", "program": "dft", "energy_above_hull_meV_per_atom": 1}, "notes_on_the_results": {"notes": ["The mixing energy takes the end members on the cell's own k-points, and would be 0.6 meV per atom with them on their usual meshes. In our tests on small cells of metals, the k-points left errors of up to 4 meV per atom in the mixing energy.", "The structure is the supercell's average, in WC's symmetry, and the atoms lie up to 0.01 Å from its sites. A learned potential took the relaxation's first steps, and DFT finished it."]}, "run_times": {"this_property": ["r²SCAN single point, 10 runs (2 atoms): from 3 s (15×15×15 k-mesh, light settings) to 20 s (5,400 k-points) on 4 vCPUs, summing to 80 s.", "r²SCAN single point (60 atoms, 180 k-points): 3.3 min on 16 vCPUs (AMD EPYC).", "r²SCAN relaxation, 4 runs (2 atoms): from 6 s (5,202 k-points, 6 steps) to 16 s (23×23×23 k-mesh, 5 steps) on 4 vCPUs, summing to 46 s.", "r²SCAN relaxation (60 atoms, 64 k-points, 4 steps): 1.7 min on 16 vCPUs (AMD EPYC).", "r²SCAN single point with band energies, 2 runs (2 atoms, 14×14×14 k-mesh, bands at 642 k-points): 7 s each on 4 vCPUs.", "r²SCAN single point with density of states (2 atoms, 20×20×20 k-mesh): 12 s on 4 vCPUs (Intel Xeon 6975P-C).", "r²SCAN+SOC single point with density of states (2 atoms, 20×20×20 k-mesh): 13 s on 4 vCPUs (Intel Xeon 6975P-C).", "The learned potential PET-MAD, first guess at the structure, which DFT may not use (2 atoms): 8 s on 4 vCPUs (AMD EPYC).", "The learned potential PET-MAD, relaxations of the shaken end members, with the choice of their supercell (60 atoms): 30 s on 4 vCPUs (AMD EPYC).", "icet and the learned potential PET-MAD, search for a special quasirandom structure, and its relaxation to start DFT from (60 atoms): 26 s on 4 vCPUs (AMD EPYC).", "Together these used 95 vCPU-minutes.", "Of these, the runs added for a random alloy's supercell (methods run: r²SCAN, a learned potential) used 93 vCPU-minutes.", "A calculation may also rest on runs that weren't added for it.", "Its runs, timed or not, include those on its pure end members."]}}